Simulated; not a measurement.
{"formula": "La2NiAgC", "space_group": "P4/mmm", "property": "electric field gradients and quadrupole couplings", "method": {"name": "r²SCAN", "program": "our DFT code", "known_error": "In our tests on 74 crystals, 83 quadrupole couplings of various elements lay typically 10% from the measured ones, and within 25% four times in five, though small ones can be far off."}, "notes": ["The gradients are for atoms at rest. Vzz is the tensor's principal value of largest size. A coupling is the size of eQVzz/h, for the isotope's tabulated quadrupole moment Q (Stone, IAEA, INDC(NDS)-0833, 2021).", "The gradient at Ni is less sure than the known error says. In our repeats of gradients over 0.3 × 10²¹ V/m² that passed our other checks, our DFT code's and VASP's sizes differed by over a quarter at 17 of 48 sites of Ni and 12 of 44 of Ir, against 4% of all others."], "caution": "Some of these results are doubtful; see the notes after them.", "structure": {"cell": {"a": 5.412, "c": 3.65}, "sites": [["La", "2e", 0, 0.5, 0.5], ["Ni", "1a", 0, 0, 0], ["Ag", "1c", 0.5, 0.5, 0], ["C", "1b", 0, 0, 0.5]], "relaxed_in": "r²SCAN", "starting_structure": "a calculated one from the Alexandria database"}, "values": {"sites": {"La": {"Vzz_1e21_V_per_m2": -28.4, "asymmetry": 0.18, "Vzz_axis": "at right angles to c (towards a neighbouring C)", "isotope": "139La", "quadrupole_coupling_size_MHz": 141, "highest_NQR_line_MHz": 30.2}, "Ni": {"Vzz_1e21_V_per_m2": -5.62, "asymmetry": 0.0, "isotope": "61Ni", "quadrupole_coupling_size_MHz": 22.0, "highest_NQR_line_MHz": 11.0}, "Ag": {"Vzz_1e21_V_per_m2": -3.96, "asymmetry": 0.0}, "C": {"Vzz_1e21_V_per_m2": -2.74, "asymmetry": 0.0}}}, "ground_state": {"method": "r²SCAN", "program": "our DFT code", "energy_above_hull_meV_per_atom": 22, "magnetic_order": "none"}, "notes_on_the_results": {"notes": ["At Ni, Ag and C, a coarser mesh of k-points may change the gradient by up to a quarter, or by 0.04 × 10²¹ V/m² where it is small."]}, "run_times": {"this_property": ["Our DFT code, r²SCAN single point with electric field gradients, 2 runs (5 atoms): 20 s (1,764 k-points) and 34 s (3,630 k-points) on 4 vCPUs (AMD EPYC)."]}}